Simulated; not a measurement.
{"formula": "Ba3PtO4", "space_group": "I4/mmm", "property": "electronic permittivity and Born charges", "method": {"name": "HSE06 perturbation theory, with the ions held, on the structure from r²SCAN", "program": "dft", "known_error": "In our tests of HSE06 on 19 crystals without moments, the electronic permittivity was typically 2% from the measured one, and at worst 35% too low."}, "notes": ["The indices and the reflectance, at normal incidence, hold well below the gap and above the vibrations, and the polarisability is by Clausius and Mossotti's relation. A single permittivity is a mean over directions, and the single index and the reflectance follow from the mean electronic permittivity. The principal indices are listed lowest first, and the birefringence is their spread.", "Tensors have x along a and y in the plane of a and b, and a Born tensor is that of the atom at its site's listed position, with a row for each direction of the field. An element's sites are numbered in the structure's order.", "The structure's stability wasn't tested in HSE06.", "The values leave out spin–orbit coupling.", "The remaining notes are on the crystal's structure and ground state.", "In our tests on compounds of Rh, Ir, Pd, Pt or Au with oxygen or a halogen, the gap in r²SCAN was typically 30 to 50% narrower than HSE06's, which may itself be too wide.", "With spin–orbit coupling a gap in r²SCAN is usually too narrow, so it needn't be nearer the real one than the gap without."], "structure": {"cell": {"a": 6.399, "c": 7.113}, "sites": [["Ba", "2a", 0, 0, 0], ["Ba", "4d", 0, 0.5, 0.25], ["Pt", "2b", 0, 0, 0.5], ["O", "8h", 0.2742, 0.2742, 0]], "relaxed_in": "r²SCAN", "starting_structure": "a calculated one from the Alexandria database"}, "values": {"electronic_permittivity": 4.62, "refractive_index": 2.15, "principal_refractive_indices": [2.036, 2.204, 2.204], "birefringence": 0.169, "reflectance_below_the_gap": 0.133, "electronic_polarisability_Å3_per_formula_unit": 19.0, "electronic_permittivity_tensor": [[4.86, 0, 0], [0, 4.86, 0], [0, 0, 4.14]], "born_charges_e": [{"site": "Ba1", "mean": 3.14, "tensor": [[3.66, 0, 0], [0, 3.66, 0], [0, 0, 2.1]]}, {"site": "Ba2", "mean": 2.81, "tensor": [[2.76, 0, 0], [0, 2.76, 0], [0, 0, 2.9]]}, {"site": "Pt", "mean": 0.64, "tensor": [[1.98, 0, 0], [0, 1.98, 0], [0, 0, -2.03]]}, {"site": "O", "mean": -2.35, "tensor": [[-2.79, -0.89, 0], [-0.89, -2.79, 0], [0, 0, -1.47]]}]}, "ground_state": {"method": "r²SCAN", "program": "dft", "energy_above_hull_meV_per_atom": 44, "magnetic_order": "none"}, "run_times": {"this_property": ["HSE06 single point (8 atoms, 3×3×3 k-mesh): 7 s on 16 vCPUs (Intel Xeon).", "HSE06 DFPT permittivity and Born charges with their ground state (8 atoms, 3×3×3 k-mesh, further k-points of its own for the field's response): 46 s on 16 vCPUs (Intel Xeon).", "Together these used 14 vCPU-minutes."]}}